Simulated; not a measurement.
{"film": "amorphous In–Ga–Zn oxide (In:Ga:Zn = 1:1:2)", "defect": "an oxygen vacancy", "method": "Plane-wave PAW DFT in VASP 6.6.1, with the potentials In_d, Ga_d_GW, Zn, O and H, at 450 eV, in a periodic amorphous cell of about 72 metal atoms, made self-consistent at the one k-point (¼, ¼, ¼). Each run begins with a rough one in PBEsol, which in a charged cell gives a BRMIX warning, as it starts from neutral atoms. Every run is a single point at a structure that r²SCAN relaxed in our DFT code, in a cell that a learned potential had quenched. A defect's structure is a minimum from a search about one site. It needn't be the lowest there, nor its charge the stable one. The cell has one defect for about 100 O, and a uniform background cancels any charge. Its O are matched to the perfect film's by the least movement, which also names any vacant site, and a distance from the defect is from the nearest of that site and its H. r²SCAN and LAK are meta-GGAs, and HSE06 is a screened hybrid. A quadrupole coupling, as NMR sees it, is C_Q = eQV_zz/h, where V_zz is the largest principal value in size of the electric field gradient at the nucleus, with the atoms at rest and no spin. η is that tensor's asymmetry, from 0 to 1, and near 1 the sign of C_Q means little. Q is 2.85783 for ²H, −25.58 for ¹⁷O, 772 for ¹¹⁵In, 107 for ⁷¹Ga and 122 for ⁶⁷Zn, in mb (Pyykkö, Mol. Phys. 116, 1328, 2018), the last good to 8%. The cores are frozen, so their polarisation is left out. The atoms described are any H, any hydroxyl's O, the nearest metal to any H on metal and, where electrons are trapped, the nearby metal or pair of metals whose spheres gain most s electrons in r²SCAN. Beside an H, those must also match the metals that hold the electrons in our DFT code. If that leaves no O or no metal, the most changed one is added, which is that within 4 Å whose 1s level the defect moves most, up or down. In, Ga and Zn count as bonded to O within 2.65, 2.35 and 2.5 Å, and to H within 2.45, 2.2 and 2.25, and H to O within 1.3.", "film's_making": "The film is modelled by 8 cubic, periodic and stoichiometric cells of 162 atoms, with no surface and no hydrogen of their own. A learned potential cooled each from a melt, at 30 K/ps from 1,900 to 700 K, at no pressure. Most compositions were cooled more slowly, but those like this one then tend to crystallise. r²SCAN relaxed the cells to zero pressure, though a cube keeps a shear stress of about 1 GPa, and aged them: it put a vacancy (neutral, and +2) or a proton at each O, or a hydride beside each metal atom, relaxed, undid that and relaxed again, and kept any form that was over 0.04 eV lower with no O–O or metal–metal bond. A wider search can still find lower ones. A sputtered or ALD film isn't made so, and its structure may differ.", "known_errors": "Against PySCF's r²SCAN with all electrons in 11 small molecules, the gradients at In, Ga and Zn were on average 10 to 12% too small with the usual potentials, and 2 to 4% with semicore ones, which free the next s and p shells. With either they were about 4% too small at O, and 3% too large at H. In four cells of amorphous InGaZnO₄, semicore potentials raised In's by 10%, Ga's by 9% and Zn's by 4%. No value here is corrected for that. In five defects' cells with the usual potentials, a cutoff of 600 eV or four k-points moved an element's in r²SCAN by under 1% on average. No larger cell was tried, and no second code has repeated a film.", "lab_check": "Against seven measured couplings of Zn, Ga and O in crystalline oxides and hydroxides, r²SCAN's median miss was 20%, which misses our bar of 15%, LAK's 20% and HSE06's 18%. r²SCAN's were 20 to 26% too small at three Ga, 43% at the one Zn, and up to 17% too large at three O. With semicore potentials, which we tried afterwards, its median miss was 18%. We found none at In or H, or in a film.", "series": "Quadrupole couplings: oxygen vacancies in amorphous In–Ga–Zn oxide (In:Ga:Zn = 1:1:2)", "cell": {"name": "cell 6, site 120", "atoms_with_no_defect": "In18 Ga18 Zn36 O90", "side_Å": 12.8, "film's_density_g/cm³": 5.67}, "charge": "0", "metals_about_the_vacant_site_in_the_perfect_film": "GaZn3", "atoms_within_4_Å_of_the_defect_or_described_below,_by_their_numbers_in_this_cell,_xyz_in_Å": "the vacant site: 0.00 0.00 0.00; Ga 28: 0.48 0.46 -1.26; Zn 48: -1.60 0.53 0.41; Zn 45: 0.24 -1.78 0.98; Zn 66: 1.12 1.21 1.51; O 76: 0.78 -0.54 2.39; O 159: 2.34 0.01 -1.27; O 93: -0.16 -0.58 -2.72; O 90: -2.57 -1.12 -0.05; O 117: 0.01 2.18 -1.85; O 97: -0.36 2.60 1.24; In 0: -1.60 -1.74 -1.75; O 129: -0.56 -2.98 -0.38; O 105: -2.04 0.41 2.36; O 103: 2.20 -2.32 0.91; O 158: 2.43 2.27 0.44; O 132: -2.75 1.88 -0.64; Zn 69: 2.78 -1.94 -1.09; In 1: 0.68 3.53 -0.40; Ga 18: 3.58 1.21 -0.62; O 83: -1.06 -2.94 2.30; Zn 36: -2.19 3.15 0.70; In 2: -0.39 0.50 3.94; Zn 57: -2.37 -1.50 2.84", "about_this_form": ["In r²SCAN this form's highest filled level lies 0.3 to 0.7 eV under the conduction edge. "], "nuclei": [{"nucleus": "¹⁷O of atom 76", "is": "the most changed O within 4 Å", "neighbours_(and_how_many_O_each_metal_has)": "Zn at 1.96 Å (4 O), Zn at 1.98 Å (4 O), Zn at 2.01 Å (4 O), In at 2.20 Å (6 O)", "from_the_defect_Å": 2.57, "in_the_perfect_film": "Zn at 1.95 Å (4 O), Zn at 1.99 Å (5 O), Zn at 2.06 Å (5 O), In at 2.16 Å (6 O)", "moved_from_there_Å": 0.18, "in_the_perfect_film_in_r²SCAN": {"C_Q_MHz": -2.4, "η": 0.48}, "C_Q_MHz": {"r²SCAN": -1.44, "LAK": -1.43, "HSE06": -1.47}, "η": {"r²SCAN": 0.79, "LAK": 0.68, "HSE06": 0.83}}, {"nucleus": "⁷¹Ga of atom 28", "is": "a metal with a share of the trapped electrons", "neighbours": "O at 1.88, 1.90 and 1.91 Å; nearest metal Zn at 2.68 Å", "from_the_defect_Å": 1.43, "in_the_perfect_film": "O at 1.83, 1.85, 1.85 and 1.86 Å; nearest metal Zn at 3.13 Å", "moved_from_there_Å": 0.45, "s_electrons_gained_in_r²SCAN": 0.09, "in_the_perfect_film_in_r²SCAN": {"C_Q_MHz": -13.9, "η": 0.21}, "C_Q_MHz": {"r²SCAN": 10.7, "LAK": 11.6, "HSE06": 11.6}, "η": {"r²SCAN": 0.15, "LAK": 0.21, "HSE06": 0.17}}], "other_atoms_within_4_Å": {"columns": "the atom (and its neighbours), its distance from the defect in Å, C_Q in MHz in the perfect film in r²SCAN, the same here in r²SCAN, LAK and HSE06, and η here in r²SCAN", "rows": ["Zn 48 (3 O, was 4 O) 1.74 -5.8 7.0 6.3 6.3 0.40", "Zn 45 (4 O, was 5 O) 2.04 -18.8 -27.8 -28.3 -28.7 0.84", "Zn 66 (4 O, was 5 O) 2.24 18.9 -16.6 -16.9 -17.3 0.63", "O 159 (Ga2Zn) 2.66 5.85 5.59 5.24 5.78 0.40", "O 93 (In2Ga2) 2.79 -1.19 -1.35 -1.23 -1.31 0.42", "O 90 (InGaZn) 2.80 4.68 4.76 4.42 4.93 0.55", "O 117 (In2Ga) 2.86 5.66 5.13 4.75 5.42 0.55", "O 97 (InZn3) 2.90 1.46 -1.43 -1.39 -1.45 0.74", "In 0 (5 O) 2.94 316 281 278 294 0.29", "O 129 (In2Zn2) 3.05 1.54 1.93 1.87 1.93 0.06", "O 105 (InZn3) 3.15 -2.06 2.08 1.96 2.12 0.86", "O 103 (Zn4) 3.32 -2.15 -2.03 -1.94 -2.06 0.73", "O 158 (InGaZn2) 3.35 -1.86 1.79 1.62 1.84 0.79", "O 132 (InZn3) 3.39 -2.82 -2.80 -2.60 -2.91 0.05", "Zn 69 (4 O) 3.56 -9.2 11.7 11.9 11.9 0.72", "In 1 (6 O) 3.62 317 324 321 340 0.18", "Ga 18 (4 O) 3.83 -11.0 -13.8 -13.7 -14.3 0.67", "O 83 (GaZn3) 3.88 -2.79 -2.66 -2.51 -2.79 0.75", "Zn 36 (4 O) 3.90 -19.4 -20.5 -20.7 -21.4 0.93", "In 2 (6 O) 3.99 -128 -127 -125 -134 0.67", "Zn 57 (4 O) 4.00 23.3 22.1 22.3 22.2 0.59"]}, "run_times": ["r²SCAN ground state, with core levels and field gradients, in VASP, 2 runs (161 to 162 atoms): 575 to 880 s each on 16 vCPUs (AMD EPYC).", "LAK ground state, with core levels and field gradients, in VASP (161 atoms): 581 s on 16 vCPUs (Intel Xeon).", "HSE06 ground state, with core levels and field gradients, in VASP (161 atoms): 3,801 s on 16 vCPUs (AMD EPYC)."]}